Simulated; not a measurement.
{"formula": "Y6PdBr10", "space_group": "P-1", "property": "point defect", "of": {"defect": "interstitial H"}, "method": {"name": "DD-RSH-CAM supercell at one k-point, with the atoms held where r²SCAN+rVV10 left them after a search in PBEsol, and corrected for its size", "program": "VASP 6.6.1, with our DFT code for the band gap and the permittivities, and pydefect 0.10.1 for the correction", "known_error": "Hydrogen's levels were 0.13 eV from measured ones on average in eight semiconductors."}, "notes": ["Charges from +1 to −1 were calculated, in a supercell of 51 atoms whose images lie 10.6 Å apart. There, at one mean-value k-point, away from Γ, VASP relaxed twelve defect structures with PBEsol, and then, with r²SCAN+rVV10, the best at each charge that the defect held. A relaxation stops, often at its first step in the second functional, once it is predicted to gain under 4 meV more in the first or 8 meV in the second, and that gain is counted. One that runs out of steps may have up to 50 meV left. The size correction (after Kumagai and Oba) uses a static permittivity of 8.7 to 12.5 by axis.", "Only its likeliest places were calculated, so a lower one may have been missed. Only the nearest neighbours are listed, so longer bonds may be left out."], "caution": "Some of these results are doubtful; see the notes after them.", "values": {"host_band_gap_eV": 0.85}, "structure": {"cell": {"a": 7.213, "b": 9.058, "c": 9.062, "alpha": 108.76, "beta": 97.17, "gamma": 106.13}, "sites": [["Y", "2i", 0.0227, 0.6912, 0.9009], ["Y", "2i", 0.1254, 0.0423, 0.7455], ["Y", "2i", 0.3742, 0.1437, 0.1847], ["Pd", "1a", 0, 0, 0], ["Br", "2i", 0.0898, 0.371, 0.8206], ["Br", "2i", 0.2016, 0.7288, 0.637], ["Br", "2i", 0.2673, 0.084, 0.4645], ["Br", "2i", 0.373, 0.4702, 0.2781], ["Br", "2i", 0.4479, 0.8182, 0.0881]], "relaxed_in": "r²SCAN+rVV10", "starting_structure": "a calculated one from the Materials Project"}, "ground_state": {"method": "r²SCAN+rVV10", "program": "our DFT code", "energy_above_hull_meV_per_atom": 14, "magnetic_order": "none"}, "notes_on_the_results": {"notes": ["VASP then ran DD-RSH-CAM on two of the defect's structures and on the perfect cell, with the atoms held. Those are the states that were stable in r²SCAN or might become so, and the hybrid hasn't tested any other charge. The valence-band top is the perfect cell's highest level, moved by r²SCAN's step from its k-point to the true top, and the gap of 0.8 eV is DD-RSH-CAM's by our DFT code. DD-RSH-CAM's share of exact exchange falls from 100% at short range to 14% at long range, which is the inverse of the crystal's electronic permittivity, and is half way between at 0.4 Å. Where a band edge is made of d levels whose shell isn't full, DD-RSH-CAM's gap can be far too wide: by 1 to 3 eV in the monoxides from MnO to NiO (Liu et al., 2020, J. Phys.: Condens. Matter 32, 015502). In our tests it is 0.7 eV too wide in TiO₂, whose shell is empty, and in LiCoO₂, whose cobalt has no moment, it is 6.5 eV where HSE06 gives 4.2.", "As the Fermi level rises through the gap, the defect's charge seems to go from +1 to −1. (+1/−1) isn't settled: at a charge of 0, not every starting structure settled in the search for a distortion that traps its electron. Whatever that state's energy, the charges +1 and −1 cross 0.54 eV above the valence-band top and 0.31 eV below the conduction-band bottom, so the donor level is at least that deep. The charge of −1 may not be stable at all, since the state at a charge of 0 may lie lower.", "Counting from the valence-band top, the study from r²SCAN+rVV10's energies, in HSE06's gap of 0.7 eV, has (+1/−1) unsettled at 0.32 eV.", "At a charge of +1, it has 1 Pd at 1.79 Å. At a charge of −1, it has 3 Y at 2.15 to 2.26 Å.", "Not every starting structure settled in the search for a distortion that traps an electron at a charge of +1, so a lower state at a charge of 0 may have been missed.", "The remaining notes are on the crystal's structure and ground state.", "In r²SCAN+rVV10, a gap as narrow as this crystal's is often half the real one, or less."]}, "run_times": {"this_property": ["Our DFT code, r²SCAN DFPT permittivity and Born charges with their ground state (17 atoms, 80 k-points, 150-point k-mesh for the density and further k-points of its own for the field's response): 9.7 min on 16 vCPUs (AMD EPYC).", "Our DFT code, RPA@r²SCAN dielectric matrix at one q-point with its ground state (17 atoms, 2 k-points, 2,183 empty bands, 100 eV screening cutoff): 3.0 min on 16 vCPUs (Intel Xeon).", "Our DFT code, DD-RSH-CAM single point, 2 runs (17 atoms, 18 k-points): 84 s to 1.8 min each on 32 vCPUs (Intel Xeon).", "Our DFT code, DD-RSH-CAM's screened stand-in single point with band energies (17 atoms, 18 k-points, bands at 5 k-points): 4.9 min on 32 vCPUs (Intel Xeon).", "Our DFT code, r²SCAN single point, 2 runs (17 atoms): 11 s (36 k-points) and 14 s (80 k-points) on 16 vCPUs (AMD EPYC).", "Our DFT code, r²SCAN single point with band energies, 3 runs (17 atoms, 48 k-points): from 14 s (bands at 15 k-points) to 25 s (bands at 155 k-points) on 16 vCPUs (AMD EPYC), summing to 56 s.", "Our DFT code, HSE06 single point with band energies (17 atoms, 18 k-points, bands at 5 k-points): 2.4 min on 32 vCPUs (Intel Xeon).", "Our DFT code, HSE06 single point (17 atoms, 18 k-points): 68 s on 32 vCPUs (Intel Xeon).", "Our DFT code, r²SCAN single point with band energies (17 atoms, 36 k-points, bands at 4 k-points): 5 s on 16 vCPUs (AMD EPYC).", "Our DFT code, r²SCAN DFPT Γ-point phonons, permittivity and Born charges with their ground state (17 atoms, 80 k-points, 150-point k-mesh for the density and further k-points of its own for the field's response): 16 min on 16 vCPUs (Intel Xeon).", "pydefect, finite-size charge corrections, 17 runs: 2 to 6 s each on 4 vCPUs (AMD EPYC), summing to 58 s.", "Its runs, timed or not, include those on the perfect crystal, and the semilocal search for the defect's structures."]}}